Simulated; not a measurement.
{"formula": "Ba4MgU3O12", "space_group": "C2/m", "property": "refractive index and optical absorption", "method": {"name": "r²SCAN+U by independent particles, moved to HSE06's gap, without excitons, local fields, phonons or spin–orbit coupling", "program": "dft", "known_error": "In our test on PbTe, whose gap spin–orbit coupling nearly closes, this method falsely made it a solar cell of 28% efficiency."}, "notes": ["Spin–orbit coupling, which is left out, splits a partly filled f shell, and may change the gap and this spectrum markedly.", "The onsets share the error of HSE06's gap. We have no test on such magnets, and in our tests on four magnetic dioxides of actinides HSE06 missed the measured gap by 0.3 eV on average.", "Coordinates of k are in the reciprocal axes of the conventional cell.", "The remaining notes are on the crystal's structure and ground state.", "The ground state's moments on uranium are the spins alone, without the orbital moments that spin–orbit coupling brings. The real moments on uranium, and their order, may be quite different, or they may vanish.", "The ground state's band edges weren't searched for again with spin–orbit coupling, so its gap with that may be too wide. The ground state's two gaps alone don't show whether spin–orbit coupling has inverted the bands.", "In our tests on UO₂, CeO₂ and CeF₃, the gap in r²SCAN+U was about 1 to 3 eV too narrow (against the measured gaps in Chen and Kaltsoyannis, J. Phys. Chem. C 126, 11426, 2022; Lukens et al., Chemical Science, 2023; and Itoh et al., Journal of Luminescence, 2009).", "With spin–orbit coupling a gap in r²SCAN+U is usually too narrow, unless the bands are inverted, so it needn't be nearer the real one than the gap without.", "r²SCAN+U can choose the wrong magnetic order, or give one to a crystal that really has none.", "With a U, an order of the f orbitals can distort a crystal far more than it really does."], "caution": "Some of these results are doubtful; see the notes after them.", "structure": {"cell": {"a": 12.327, "b": 12.208, "c": 8.651, "beta": 90.03}, "sites": [["Ba", "4i", 0.2472, 0, 0.2445], ["Ba", "4i", 0.2533, 0, 0.7481], ["Ba", "8j", 0.0032, 0.2498, 0.2471], ["Mg", "2a", 0, 0, 0], ["Mg", "2d", 0, 0.5, 0.5], ["U", "2b", 0, 0.5, 0], ["U", "2c", 0, 0, 0.5], ["U", "4e", 0.25, 0.25, 0], ["U", "4f", 0.25, 0.25, 0.5], ["O", "4i", 0.0316, 0, 0.7349], ["O", "4i", 0.469, 0, 0.2436], ["O", "8j", 0.1219, 0.3775, 0.0407], ["O", "8j", 0.1248, 0.1242, 0.4576], ["O", "8j", 0.1258, 0.1259, 0.0311], ["O", "8j", 0.1297, 0.3716, 0.468], ["O", "8j", 0.2133, 0.2479, 0.7412]], "relaxed_in": "r²SCAN+U (U = 1 eV on uranium)", "starting_structure": "a calculated one from the Alexandria database"}, "values": {"refractive_index_at_long_wavelengths": 2.06, "electronic_permittivity": 4.23, "refractive_index_at_589_nm": 2.12, "refractive_index_at_589_nm_by_polarisation": {"along b": 2.1, "at 43° from a": 2.11, "at 43° from c": 2.15}, "birefringence_at_long_wavelengths": 0.066, "birefringence_at_589_nm": 0.05, "abbe_number": null, "onset_of_direct_absorption_at_1_per_μm_eV": 1.79, "onset_above_band_gap_eV": 0.04, "onset_of_direct_absorption_at_10_per_μm_eV": 5.4, "direct_absorption_at_589_nm_per_μm": 1.5, "efficiency_of_an_ideal_solar_cell_0.5_μm_thick_by_direct_absorption_percent": 23.1}, "ground_state": {"method": "r²SCAN+U", "program": "dft", "energy_above_hull_meV_per_atom": 18, "magnetic_order": "ferromagnetic", "kind_of_order_is_decided_in_this_method": false}, "notes_on_the_results": {"notes": ["Spin–orbit coupling takes much of r²SCAN+U's gap, so this spectrum, which lacks it, may be far from the real one.", "Every transition is moved up by 1.05 eV, which makes the least direct gap 1.78 eV, as in HSE06. The band gap in HSE06 is 1.75 eV, and without phonons nothing is absorbed between the two. The calculated cell is nearly 4 copies of a smaller one, whose bands it folds together, so the least direct gap here may be an indirect gap of that smaller cell.", "The transition across r²SCAN+U's least direct gap, at the zone-boundary point k = (0, 0, 0.5) in this cell's folded zone, is weak: its Kane energy 2|p|²/m is 0.02 eV, as a mean over polarisations. Several states lie at each end, and the Kane energy is summed over those at one end. No transition at that point up to 3.0 eV higher has a mean Kane energy of 1 eV.", "Some polarisation reaches 1 per μm at 1.78 eV, and at 2.30 eV all of them do, a spread of 0.52 eV. The first polarisation lies at 18° from c and the last along b, 90° apart.", "Up to 9 eV, the mean ε₂, smoothed by 0.1 eV, has a peak of 0.87 at 2.5 eV.", "Light of 589 nm lies above the direct gap, so the index there is the real part of a complex one, which we haven't tested and which can change fast with the wavelength. The mean index doesn't rise from 656 nm to 486, where it is 2.11 and 1.95, so it has no Abbe number.", "Sunlight (AM1.5G) offers 21.0 mA/cm² above the band gap of 1.75 eV, of which a film 500 nm thick on a mirror, with no reflection at its front, absorbs 17.3. With only the radiative loss of a perfect absorber with that gap, a film's efficiency would be 23.1%. That is as uncertain as the absorption near the edge.", "The shift exceeds the gap that it corrects, so the strength of the absorption near the edge is uncertain. Where that absorption is strong, the index is uncertain too, even at long wavelengths. In a magnet one shift for all transitions is crude, and those within an ion's own shell, which colour many such crystals, are missing. With uranium, spin–orbit coupling could lower the edge by anything from almost nothing to about 1.2 eV, and no value from this spectrum is corrected for that. If p, d or f levels of uranium form a band edge, spin–orbit coupling mixes them, which can brighten a weak or forbidden transition, though not one that parity forbids, and can shrink the spread between polarisations. r²SCAN+U misplaces the f levels of uranium, so the transitions from or to them are unreliable.", "The remaining notes are on the crystal's structure and ground state.", "The crystal's relaxation began in space group Im-3m with 20 atoms in the primitive cell, and didn't keep that symmetry.", "The magnetic order is undecided, since the lowest states are too close to rank with confidence.", "The gap depends on the order: in r²SCAN+U and on the same k-points, another state, with a net moment of 2.0 μB per formula unit, has a gap that is 0.19 eV wider."]}, "run_times": {"this_property": ["HSE06 single point with band energies, 2 runs (40 atoms, 18 k-points, bands at 4 k-points, spin-polarised): 40 to 43 min each on 32 vCPUs (Intel Xeon).", "PBEsol+U single point, 2 runs (40 atoms, 4 k-points, spin-polarised): 1.8 to 9.7 min each on 4 vCPUs (Intel Xeon).", "PBEsol+U search for the lowest filling of the orbitals (40 atoms, 4 k-points, spin-polarised, light settings): 21 min on 4 vCPUs (Intel Xeon).", "r²SCAN+U single point with independent-particle optics, 2 runs (40 atoms, 54 k-points, spin-polarised): 12 min (1 k-point for the optics, 165 empty bands) and 3.5 h (244 empty bands, k·p interpolation between the k-points) on 16 vCPUs (Intel Xeon).", "Together these used 106 vCPU-hours."]}}